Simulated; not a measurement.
{"material": "amorphous SiO₂/largely crystalline HfO₂ with an oxide layer of Be, at 10.9×10¹⁴ cations/cm²", "family": "thinner and thicker dipole layers between amorphous silica and largely crystalline hafnia", "design": {"dopant": "Be", "codopant": null, "share": 50, "cations": 12}, "added_cations_1e14_per_cm2": {"Be": 10.88}, "method": "Learned potentials made this structure. NEP89 quenched the two films, and PET-MAD relaxed them, and then, with every mass set to 25 u, melted the middle of the stack at 5000 K, held it at 3200 K for 4.5 ps, cooled it to 1400 K in 9 ps and then to 100 K, and relaxed it. r²SCAN at 500 eV (PAW, Γ point, dipole correction) then relaxed it for up to 12 steps, towards 0.12 eV/Å. Atoms tagged 0 stayed where the potentials put them, and those tagged 2 moved as one body. The undoped stacks' and crystalline oxides' values were calculated beforehand in the DFT code, with the same PAW files. A threshold shift is the vacuum step of a blank, which is the same stack with a layer of HfO₂, less this stack's. The blank's layer has as many cations as this one. What HSE06 adds to the blank is taken from a blank with eight. No cell was tested for whether bonds still join the silica to the hafnia.", "check_against_measurements": "At this dose the method failed its check. With La, Al and Y, mean shifts from the blank were 0.37 V off, where predicting no shift gives 0.29, though the three came out in the measured order. From the stack with no layer, which wasn't the check's zero, they were 0.20 V off. The measured values were interpolated or scaled from other doses, and the other elements and quantities are unchecked at this one. No measured shift was compared for Be.", "limits": "There is no silicon channel, gate metal or fixed charge, and the layer was put at the interface by hand. The potentials have no explicit long-range electrostatics. PET-MAD's energies favour large dipoles more than r²SCAN's do, so it probably exaggerates differences between layers. The slab's free faces can set its gap. The melt's height is fixed by an assumed volume for each oxide, which the added thickness mostly repeats.", "note": "This is one small glass. Its step scatters from glass to glass by 0.6 to 1.2 V, depending on the layer, so only the mean of many is a prediction. A state's shares are as the DFT code divides it among the atoms, and another division would give other shares.", "zero_of_the_shifts": "The blank only adds HfO₂ to HfO₂, which should shift nothing, yet its vacuum step lies 0.41 ± 0.05 V from that of the stack with no layer, for an unknown cause. So the zero of these shifts is unsure by about that much, and those from the blank were mostly more negative than the measured ones. This layer's mean shift is negative from the blank and positive from the stack with no layer, so the calculation doesn't show which way it moves a threshold.", "threshold_shift_of_all_cells_V": {"mean": -0.054, "standard_error": 0.084, "cells": 128, "mean_from_the_stack_with_no_layer": 0.356}, "r2SCAN": {"vacuum_step_hafnia_less_silica_eV": -0.671, "slab_gap_eV": 3.932, "highest_filled_state_shares": {"Si": 0.0, "O": 0.95, "Hf": 0.04, "Be": 0.01}, "lowest_empty_state_shares": {"Si": 0.44, "O": 0.55, "Hf": 0.01, "Be": 0.01}, "threshold_shift_V": -1.151, "largest_force_left_eV_per_angstrom": 0.111, "dopants": {"Be": {"effective_coordination_number": 3.42, "oxygen_bond_angstrom": 1.597, "share_of_its_oxygens_on_Si": 0.3, "share_of_its_oxygens_on_Hf": 0.85}}, "Si_O_Si_bridges": 40, "oxygens_on_one_Si": 15, "O_O_bonds": 0}, "structure_from_the_learned_potentials": {"cell_angstrom": [10.5, 10.5, 28.0], "elements": "Si Si Si O O O O O Si O O O O O O O O O Si O Si O O O Si O O O O O Si O Si O O Si Si O Si Si Si O O O Si O O O Si O O Si O Si Si O O O O O O O O Si O O O Si Si O Si Si Hf O O Hf Hf O Hf O O O O O O Hf O Hf O Hf Hf O O Hf Hf O O O O Hf O O Hf O O O O Hf Hf Hf O Hf O O O O O Hf O O O O O Hf O Hf Hf O Hf O O O Hf O Hf O O O O O Hf O O O Be O O O Be Be O Be O O O Be O Be Be Be O Be Be O Be O O Be", "tags": "101000110010010110110100101010110101100011110110011011010001100101011000122122212221121222221212122211121121112211112121112121221111222221211121111111111111111111111111", "positions_angstrom": [[5.392, 9.542, 10.415], [5.356, 6.507, 5.928], [5.601, 1.518, 9.205], [4.18, 5.397, 5.767], [1.628, 4.806, 5.696], [1.114, 8.47, 7.862], [5.013, 2.1, 10.567], [5.677, 0.514, 14.221], [8.049, 5.33, 6.14], [6.78, 2.412, 8.593], [0.156, 5.289, 16.661], [6.089, 2.103, 6.076], [2.906, 4.525, 7.991], [3.835, 2.617, 12.853], [0.042, 10.028, 6.064], [7.993, 4.365, 12.335], [3.52, 7.236, 11.242], [6.75, 5.894, 5.335], [2.16, 4.404, 9.442], [5.818, 9.838, 11.92], [1.043, 8.726, 6.27], [6.241, 0.072, 9.512], [2.514, 9.02, 5.711], [9.442, 9.755, 8.396], [0.524, 1.794, 9.601], [4.476, 9.098, 7.614], [5.631, 8.078, 9.768], [7.927, 3.803, 6.648], [10.197, 0.274, 13.166], [8.487, 1.21, 6.845], [8.678, 5.539, 11.412], [1.662, 0.788, 10.166], [0.017, 8.71, 9.02], [10.014, 2.81, 13.154], [3.513, 2.834, 6.054], [0.386, 0.37, 14.65], [9.453, 1.441, 12.344], [0.571, 7.324, 5.61], [4.574, 1.642, 6.428], [4.758, 7.742, 8.448], [2.412, 10.105, 10.962], [9.818, 1.584, 10.733], [2.689, 10.4, 12.5], [3.798, 9.81, 10.205], [0.358, 5.767, 6.049], [0.935, 3.341, 9.513], [1.412, 8.688, 10.268], [5.62, 6.753, 7.511], [9.351, 6.058, 8.574], [1.564, 5.858, 9.932], [8.798, 5.159, 9.817], [4.083, 9.208, 6.034], [3.173, 3.922, 10.581], [2.501, 7.169, 10.046], [9.804, 0.37, 7.268], [9.676, 7.431, 9.404], [4.896, 7.964, 5.309], [0.142, 5.61, 7.669], [4.504, 1.344, 8.032], [7.537, 9.149, 13.56], [5.418, 4.46, 11.73], [0.369, 1.413, 7.972], [4.37, 0.25, 5.61], [4.369, 3.292, 11.472], [9.456, 5.36, 5.313], [9.765, 8.143, 12.66], [3.315, 7.041, 8.615], [0.208, 6.91, 13.002], [6.742, 0.004, 13.088], [8.207, 6.273, 7.46], [3.06, 4.377, 6.368], [7.349, 2.369, 7.057], [7.246, 4.385, 18.68], [9.791, 5.142, 22.635], [6.295, 7.949, 22.69], [6.404, 7.615, 17.573], [1.045, 9.1, 22.259], [9.793, 10.392, 22.636], [8.042, 3.849, 22.264], [3.695, 9.898, 15.399], [1.043, 7.63, 20.869], [1.042, 5.106, 20.677], [2.792, 5.142, 22.63], [7.624, 0.835, 18.311], [5.203, 0.64, 17.149], [2.793, 1.266, 21.16], [10.178, 5.696, 12.006], [8.045, 9.099, 22.264], [6.29, 2.699, 22.691], [6.292, 1.263, 21.166], [1.043, 3.85, 22.258], [8.041, 2.378, 20.877], [2.016, 3.489, 18.163], [2.794, 6.516, 21.16], [8.866, 5.906, 15.826], [4.552, 10.355, 20.678], [4.329, 7.686, 17.476], [2.794, 7.952, 22.686], [4.548, 5.106, 20.679], [4.544, 3.85, 22.261], [9.946, 0.944, 15.84], [2.54, 6.248, 18.892], [0.568, 9.801, 18.714], [8.044, 7.629, 20.874], [3.71, 2.601, 15.707], [7.173, 5.107, 16.833], [8.042, 5.103, 20.68], [2.287, 8.436, 16.243], [6.216, 5.502, 13.196], [3.695, 4.693, 15.125], [4.546, 7.63, 20.872], [9.791, 1.264, 21.163], [6.369, 9.145, 18.807], [10.228, 1.084, 18.848], [1.771, 7.095, 12.999], [4.121, 4.882, 17.093], [8.042, 10.354, 20.681], [3.507, 1.032, 14.096], [6.292, 5.14, 22.638], [9.234, 9.081, 18.855], [2.436, 6.45, 15.778], [7.425, 6.797, 14.495], [1.042, 10.355, 20.676], [9.045, 1.899, 17.372], [9.796, 7.951, 22.687], [4.372, 10.003, 18.564], [4.547, 9.1, 22.261], [1.041, 2.379, 20.869], [0.919, 5.109, 18.528], [5.778, 4.29, 14.711], [7.271, 2.457, 16.463], [9.895, 6.434, 19.079], [6.294, 6.513, 21.164], [4.544, 2.38, 20.871], [9.792, 6.515, 21.162], [6.294, 10.39, 22.639], [2.794, 10.392, 22.629], [1.693, 4.281, 14.565], [2.791, 2.702, 22.684], [2.525, 9.498, 18.017], [3.798, 2.814, 17.733], [3.3, 1.217, 18.997], [9.794, 2.701, 22.688], [8.396, 7.44, 17.051], [9.601, 7.691, 18.092], [1.516, 1.59, 14.412], [8.448, 4.14, 14.89], [0.549, 8.215, 17.378], [5.286, 10.133, 15.688], [1.082, 5.601, 15.362], [5.816, 2.928, 18.518], [3.206, 6.816, 12.686], [9.099, 3.658, 18.345], [7.649, 6.768, 11.841], [1.103, 9.509, 15.048], [8.282, 7.975, 12.701], [4.287, 6.123, 13.627], [7.066, 8.282, 14.765], [8.854, 3.812, 13.484], [3.656, 6.252, 17.808], [7.837, 1.131, 12.554], [0.963, 3.031, 14.047], [6.441, 1.632, 17.54], [6.23, 8.861, 15.877], [7.862, 9.922, 19.077], [10.386, 6.373, 14.524], [6.404, 6.227, 19.063], [7.039, 3.83, 15.687]]}, "structure_after_r2SCAN": {"cell_angstrom": [10.5, 10.5, 28.0], "elements": "Si Si Si O O O O O Si O O O O O O O O O Si O Si O O O Si O O O O O Si O Si O O Si Si O Si Si Si O O O Si O O O Si O O Si O Si Si O O O O O O O O Si O O O Si Si O Si Si Hf O O Hf Hf O Hf O O O O O O Hf O Hf O Hf Hf O O Hf Hf O O O O Hf O O Hf O O O O Hf Hf Hf O Hf O O O O O Hf O O O O O Hf O Hf Hf O Hf O O O Hf O Hf O O O O O Hf O O O Be O O O Be Be O Be O O O Be O Be Be Be O Be Be O Be O O Be", "tags": "101000110010010110110100101010110101100011110110011011010001100101011000122122212221121222221212122211121121112211112121112121221111222221211121111111111111111111111111", "positions_angstrom": [[5.34, 9.534, 10.358], [5.356, 6.507, 5.928], [5.606, 1.502, 9.2], [4.18, 5.397, 5.767], [1.628, 4.806, 5.696], [1.114, 8.47, 7.862], [4.966, 2.006, 10.568], [5.629, 0.346, 14.16], [8.049, 5.33, 6.14], [6.78, 2.412, 8.593], [0.008, 4.887, 16.39], [6.089, 2.103, 6.076], [2.906, 4.525, 7.991], [3.774, 2.596, 12.84], [0.042, 10.028, 6.064], [7.907, 4.175, 12.153], [3.507, 7.274, 11.233], [6.75, 5.894, 5.335], [2.11, 4.38, 9.418], [5.709, 9.763, 11.878], [1.043, 8.726, 6.27], [6.243, 0.051, 9.49], [2.514, 9.02, 5.711], [9.442, 9.755, 8.396], [0.48, 1.809, 9.569], [4.476, 9.098, 7.614], [5.628, 8.065, 9.758], [7.927, 3.803, 6.648], [10.172, 0.078, 12.836], [8.487, 1.21, 6.845], [8.613, 5.377, 11.305], [1.618, 0.821, 10.166], [0.017, 8.71, 9.02], [9.924, 2.621, 13.002], [3.513, 2.834, 6.054], [0.277, 0.121, 14.368], [9.36, 1.288, 12.167], [0.571, 7.324, 5.61], [4.574, 1.642, 6.428], [4.758, 7.742, 8.448], [2.377, 10.087, 10.867], [9.695, 1.529, 10.57], [2.675, 10.298, 12.4], [3.756, 9.813, 10.086], [0.358, 5.767, 6.049], [0.84, 3.368, 9.464], [1.385, 8.689, 10.239], [5.62, 6.753, 7.511], [9.351, 6.058, 8.574], [1.571, 5.847, 9.932], [8.785, 5.066, 9.711], [4.083, 9.208, 6.034], [3.062, 3.788, 10.549], [2.496, 7.159, 10.036], [9.804, 0.37, 7.268], [9.676, 7.424, 9.4], [4.896, 7.964, 5.309], [0.142, 5.61, 7.669], [4.504, 1.344, 8.032], [7.495, 8.988, 13.429], [5.338, 4.41, 11.528], [0.369, 1.413, 7.972], [4.37, 0.25, 5.61], [4.292, 3.214, 11.425], [9.456, 5.36, 5.313], [9.723, 7.963, 12.513], [3.315, 7.041, 8.615], [0.146, 6.723, 12.883], [6.687, -0.143, 13.022], [8.207, 6.273, 7.46], [3.06, 4.377, 6.368], [7.349, 2.369, 7.057], [7.08, 4.051, 18.411], [9.538, 4.782, 22.332], [6.041, 7.589, 22.388], [6.184, 7.238, 17.292], [0.792, 8.74, 21.957], [9.54, 10.032, 22.334], [7.789, 3.49, 21.962], [3.558, 9.668, 15.196], [0.79, 7.27, 20.566], [0.788, 4.746, 20.374], [2.539, 4.783, 22.328], [7.482, 0.474, 17.97], [5.045, 0.342, 16.943], [2.54, 0.907, 20.858], [10.113, 5.502, 11.902], [7.792, 8.739, 21.961], [6.037, 2.34, 22.389], [6.039, 0.903, 20.863], [0.789, 3.49, 21.956], [7.787, 2.019, 20.575], [1.863, 3.173, 17.961], [2.541, 6.156, 20.858], [8.75, 5.648, 15.65], [4.298, 9.996, 20.376], [4.107, 7.41, 17.204], [2.541, 7.593, 22.384], [4.295, 4.747, 20.376], [4.29, 3.49, 21.959], [9.732, 0.669, 15.477], [2.308, 5.94, 18.594], [0.366, 9.486, 18.41], [7.79, 7.269, 20.572], [3.575, 2.317, 15.551], [7.012, 4.86, 16.592], [7.789, 4.743, 20.378], [2.091, 8.134, 15.984], [6.133, 5.335, 13.069], [3.577, 4.388, 14.894], [4.292, 7.271, 20.57], [9.538, 0.904, 20.861], [6.165, 8.786, 18.516], [10.057, 0.766, 18.493], [1.712, 6.894, 12.902], [3.989, 4.573, 16.867], [7.789, 9.994, 20.379], [3.446, 0.857, 14.014], [6.039, 4.78, 22.335], [9.054, 8.755, 18.617], [2.31, 6.116, 15.644], [7.334, 6.595, 14.309], [0.788, 9.996, 20.374], [8.866, 1.589, 17.052], [9.543, 7.592, 22.384], [4.174, 9.637, 18.272], [4.293, 8.74, 21.959], [0.788, 2.019, 20.567], [0.71, 4.757, 18.266], [5.666, 4.036, 14.484], [7.072, 2.218, 16.247], [9.65, 6.089, 18.764], [6.041, 6.154, 20.862], [4.29, 2.021, 20.569], [9.539, 6.155, 20.86], [6.04, 10.03, 22.337], [2.541, 10.033, 22.327], [1.584, 4.029, 14.337], [2.538, 2.342, 22.382], [2.308, 9.173, 17.732], [3.644, 2.508, 17.567], [3.073, 0.859, 18.702], [9.54, 2.342, 22.386], [8.194, 7.189, 16.806], [9.403, 7.394, 17.837], [1.405, 1.352, 14.242], [8.302, 3.905, 14.687], [0.332, 7.887, 17.054], [5.156, 9.872, 15.508], [0.963, 5.297, 15.163], [5.674, 2.561, 18.345], [3.163, 6.703, 12.619], [8.936, 3.33, 18.08], [7.603, 6.618, 11.701], [0.958, 9.249, 14.772], [8.239, 7.818, 12.552], [4.21, 5.943, 13.513], [6.999, 8.077, 14.605], [8.747, 3.603, 13.299], [3.376, 5.956, 17.446], [7.761, 0.982, 12.447], [0.854, 2.778, 13.865], [6.281, 1.322, 17.31], [6.047, 8.578, 15.647], [7.655, 9.574, 18.771], [10.294, 6.178, 14.387], [6.168, 5.873, 18.782], [6.89, 3.589, 15.466]]}, "run_times": ["melt and quench of 2 cells with the learned potential PET-MAD, 64 runs (168 atoms): 2,757 to 4,748 s each on 4 vCPUs (AMD EPYC, Intel Xeon).", "r²SCAN relaxation, 128 runs (168 atoms): 110 to 756 s each on 16 vCPUs (AMD EPYC, Intel Xeon).", "HSE06 single point, 4 runs (168 atoms): 396 to 638 s each on 16 vCPUs (AMD EPYC, Intel Xeon)."]}